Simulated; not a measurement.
{"formula": "MoCr2Ga", "space_group": "Ama2", "property": "magnetic ground state among collinear orders", "method": {"name": "r²SCAN", "program": "dft", "known_error": "On metals of V to Ni other than oxides and halides in our tests, it told rightly whether a magnet has a net moment or is an antiferromagnet in 82 of 96, made strong magnets' net moments 14% too large on average, and gave moments to 13 of 22 that have no magnetic order. Its competing phases and elements may have used any of our builds. Put on one zero, their energies agreed within 0.13 meV per atom in nine of ten, but about one magnetic run in fifty ended in another state."}, "notes": ["The moments are spins alone, and a site's is that within a sphere whose radius is about 0.4 of its atom's shortest bond.", "A label such as Cr1 counts that element's sites, in the structure's order.", "r²SCAN puts the magnetic metals Cr, Fe and Co too low in energy beside many of their compounds, so one that has been made can seem unstable, most of all where that element is among its competing phases.", "Plain r²SCAN's moments in the antiferromagnetic metals that we tested were about right where the measured ones are large, but 1 to 2 μB too high where those are about 2 μB or less. Plain r²SCAN also gives moments, small or large, to many metals that have no magnetic order."], "caution": "Some of these results are doubtful; see the notes after them.", "structure": {"cell": {"a": 4.779, "b": 6.745, "c": 6.819}, "sites": [["Mo", "4b", 0.25, 0.1235, 0], ["Cr", "4a", 0, 0, 0.3713], ["Cr", "4b", 0.25, 0.3717, 0.2517], ["Ga", "4b", 0.25, 0.243, 0.6249]], "relaxed_in": "r²SCAN", "starting_structure": "a calculated one from the Open Quantum Materials Database"}, "values": {"magnetic_order": "antiferromagnetic", "kind_of_order_is_decided_in_this_method": true, "net_moment_μB_per_formula_unit": 0.0, "site_moments_μB": {"Mo": [0.32, -0.32], "Cr1": [2.36, -2.36], "Cr2": [1.87, -1.87]}, "list_of_orders": [{"order": "the ground state's order (spins opposed in all of the Cr1–Cr1 pairs at 2.39 Å, half of the Cr1–Cr2 pairs at 2.89 Å and all of the Cr2–Cr2 pairs at 4.48 Å)", "energy_meV_per_magnetic_atom": -131}, {"order": "spins opposed in all of the Cr1–Cr1 pairs at 2.39 Å (2.4 μB on only half of the Cr)", "energy_meV_per_magnetic_atom": -94}, {"order": "spins opposed in none of the Cr1–Cr1 pairs at 2.39 Å, all of the Cr1–Cr2 pairs at 2.89 Å and none of the Cr2–Cr2 pairs at 4.48 Å (1.1 to 1.7 μB on Cr)", "energy_meV_per_magnetic_atom": 0}]}, "ground_state": {"method": "r²SCAN", "program": "dft", "energy_above_hull_meV_per_atom": 133}, "notes_on_the_results": {"notes": ["By their coarse meshes of k-points, the list's energies can be several meV off.", "Spins are opposed in all of the Cr1–Cr1 pairs at 2.39 Å and in half of the Cr1–Cr2 pairs at 2.89 Å. The spins form alternating (102) layers, 1.4 Å apart.", "This is the lowest state found from 22 collinear starts. The list's distances and energies, per Cr, are from rougher runs with fewer k-points, on one structure close to the final one. With the two compared states relaxed and with the full k-points, this state lies 109 meV per Cr below the state that parallel spins led to. Some spins of a parallel start turned over by themselves, so there is no relaxed parallel state to compare with. The list leaves out further states, from +50 up.", "In its magnetic order, a distortion strains the crystal by up to 0.5% and shifts atoms by up to 0.02 Å, which is averaged out in the structure that is given."]}}